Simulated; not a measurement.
{"formula": "Bi2TeO6", "space_group": "P2_1/c", "property": "band gap's change with temperature", "method": {"name": "the non-adiabatic theory of Allen, Heine and Cardona, with r²SCAN's electrons and harmonic phonons from displaced atoms in a supercell", "program": "VASP 6.6.1, with our DFT code for the Born charges and the electronic permittivity; UPET 0.3.1 for the learned potentials; phonopy 4.13.0 to test the phonons; and our own scripts for the force constants, the longest polar waves and Fröhlich's estimate", "known_error": "In our tests on tetrahedral group IV, III–V and II–VI semiconductors, 12 slopes near 300 K were typically 12% off measurement, mostly too gentle, and 15 zero-point shifts 40% off (most against the values in Miglio et al., arXiv:2011.12765), mostly too large in size, but other crystals may err far more: in LiH the method missed nearly all of the gap's measured fall from 0 to 300 K."}, "notes": ["The phonons were calculated in one supercell, of 72 atoms and with one wave vector for its electrons, and interpolated to a mesh of 18×12×8, with a correction for longer polar waves.", "A broadening of the levels by 20 meV leaves the polar phonons' part of the slope unsure by about 20%, and usually too steep.", "With Te and Bi, spin–orbit coupling can change an edge and its shift.", "Each shift, and each change of the cell, is from the static crystal, whose atoms are at rest. A band edge's shift is positive upward in energy. The edges' wave vectors are the ground state's, and a real or warm crystal may order its valleys otherwise. Excitons, spin–orbit coupling and the phonons' anharmonicity are left out.", "Fröhlich's binding, αħω, is what the field of the polar phonons alone would give a carrier at its band edge, and is only for comparison. Its mass is the square of the mean of √m over directions and over the edge's bands, a polar phonon's energy from the edge.", "A band edge's k is in the reciprocal vectors of the cell that is given.", "The remaining notes are on the crystal's structure and ground state.", "With spin–orbit coupling a gap in r²SCAN is usually too narrow, so it needn't be nearer the real one than the gap without."], "caution": "Some of these results are doubtful; see the notes after them.", "structure": {"cell": {"a": 5.453, "b": 6.813, "c": 9.426, "beta": 123.48}, "sites": [["Bi", "4e", 0.2901, 0.1055, 0.7693], ["Te", "2a", 0, 0, 0], ["O", "4e", 0.1354, 0.0913, 0.2248], ["O", "4e", 0.2648, 0.7799, 0.0977], ["O", "4e", 0.3117, 0.1455, 0.0067]], "relaxed_in": "r²SCAN", "starting_structure": "a calculated one from the Open Quantum Materials Database"}, "values": {"slope_at_300_K_meV_per_K": null, "zero_point_shift_meV": null, "shift_at_300_K_meV": null}, "ground_state": {"method": "r²SCAN", "program": "our DFT code", "energy_above_hull_meV_per_atom": 27, "band_gap_eV": 4.07, "band_gap_with_spin_orbit_eV": 3.67, "magnetic_order": "none"}, "notes_on_the_results": {"notes": ["No value is given.", "In r²SCAN a phonon branch is imaginary or nearly so between the wave vectors that were calculated.", "Either the crystal is close to a distortion or the interpolation fails, and harmonic averages can't be trusted.", "The run's numbers follow all the same, and may be far off.", "Relaxed again for the vibrations, in the same cell, the atoms move by up to 0.02 Å.", "At a fixed lattice, zero-point motion moves the valence edge (at a point near k = (0.08, 0.01, 0.33)) by +305 meV and the conduction edge (at a point near k = (0.18, 0.38, −0.2)) by −253, and so the gap by −558.", "At 300 K these are +505, −352 and −857 meV.", "For comparison, the long-range field of polar phonons alone would bind a hole by 357 meV (α = 6.9, with ⟨√m⟩² = 5.8 electron masses), and an electron by 166 meV (α = 3.3, with ⟨√m⟩² = 1.3 electron masses).", "That is Fröhlich's αħω, with ε∞ = 4.2, ε₀ = 14.3 and a mean polar phonon of 51 meV.", "The phonons' mean energy is 42 meV.", "The atoms' root mean square displacements along one axis at 0 and 300 K are, in pm: O 6.0 and 11.9; Te 3.2 and 9.4; Bi 3.4 and 10.6.", "The crystal distorts, or has imaginary modes at rest or under a slight strain, in the learned potential PET-OMAD, which relaxes the structure in place of DFT.", "The thermal expansion is left out, since in the learned potential PET-MAD, which relaxes the structure in place of DFT, the crystal's phonons, averaged over its pulls and pushes, have an imaginary mode of 47i cm⁻¹.", "It may be unstable, or turn so under a slight strain, but a potential can also invent such a mode.", "Without the expansion there are no totals.", "At a fixed lattice, the gap changes by −1.462 meV/K near 300 K.", "None of these shifts is settled.", "Halving that mesh moves the shifts at 0 and 300 K by 8 and 17 meV, and the slope by 0.04 meV/K.", "A hole couples so strongly that it may well trap itself, which this theory leaves out.", "Some phonons come out imaginary or next to zero from the interpolation, and the imaginary ones are left out.", "A second run, in a wider supercell, could outlast the 20 hours that a run is given here.", "In VASP's runs for the vibrations, the gap between the wave vectors of the ground state's edges is 4.01 eV before any shift.", "The remaining notes are on the crystal's structure and ground state.", "The crystal's relaxation moved far from the starting structure.", "The crystal lies 27 meV per atom above another structure of this formula, one from our own calculations in space group P2_1/c too but with its atoms arranged differently.", "Another structure of this formula, one from the Materials Project in space group Cmce, lies 19 meV per atom below the crystal.", "Without spin–orbit coupling, a wide gap in r²SCAN of an oxide of Bi is typically within about 10% of the measured edge of absorption."]}, "run_times": {"this_property": ["Our DFT code, r²SCAN single point (18 atoms, 36 k-points): 10 s on 4 vCPUs (AMD EPYC).", "Our DFT code, r²SCAN DFPT permittivity and Born charges with their ground state (18 atoms, 36 k-points, further k-points of its own for the field's response): 15 s on 16 vCPUs (AMD EPYC).", "The learned potential PET-OMAD, relaxation (18 atoms): 14 s on 16 vCPUs (AMD EPYC).", "The learned potential PET-MAD, relaxation, and quasi-harmonic phonons in supercells (18-atom unit cell): 3.2 min on 16 vCPUs (AMD EPYC).", "Our DFT code, r²SCAN single point with band energies (18 atoms, 36 k-points, bands at 1 k-point): 10 s on 4 vCPUs (AMD EPYC)."]}}